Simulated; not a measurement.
{"formula": "Cu3Mn(PO4)4", "space_group": "Pm", "property": "electric field gradients and quadrupole couplings", "method": {"name": "r²SCAN+U (U = 3 eV on Cu and 1.7 eV on Mn)", "program": "dft", "known_error": "In our tests on 74 crystals, none a known magnet or with a U, 83 quadrupole couplings lay typically 10% from the measured ones, but small ones can be far off, and in four salts with nearly degenerate d orbitals Fe's Mössbauer splittings were mostly 1.6 to 3 times too large."}, "notes": ["The gradients are for atoms at rest. Vzz is the tensor's principal value of largest size. A coupling is the size of eQVzz/h, for the isotope's tabulated quadrupole moment Q (Stone, IAEA, INDC(NDS)-0833, 2021). A site's number counts its element's sites in the structure's order.", "The gradients are those of the magnetic state, whose order, uneven filling of the orbitals or slight distortion can give a site a gradient or an asymmetry that the structure's symmetry forbids. Where it makes a site's atoms differ, the largest is given. An NQR line leaves out the hyperfine field of that order, which would split it.", "The remaining notes are on the crystal's structure and ground state.", "In our tests on ten oxides and oxychlorides of divalent Cu, the gap in r²SCAN with a U missed measured ones by 0.4 eV on average, and was from 1.0 too narrow to 0.4 too wide.", "r²SCAN+U can choose the wrong magnetic order, or give one to a crystal that really has none.", "Where Cu is beyond divalent, the gap and the moments can be false: r²SCAN with a U gave both to LaCuO₃, whose films are paramagnetic metals (Wang et al., arXiv:2504.07369, 2025)."], "caution": "Some of these results are doubtful; see the notes after them.", "values": {"sites": {"Cu1": {"Vzz_1e21_V_per_m2": -19.1, "asymmetry": 0.21, "Vzz_axis": "at 80° to its shortest bond (to O)", "isotope": "63Cu", "quadrupole_coupling_size_MHz": 102, "highest_NQR_line_MHz": 51.3}, "Cu2": {"Vzz_1e21_V_per_m2": -15.3, "asymmetry": 0.27, "Vzz_axis": "at 82° to its shortest bond (to O)", "isotope": "63Cu", "quadrupole_coupling_size_MHz": 81.6, "highest_NQR_line_MHz": 41.3}, "Cu3": {"Vzz_1e21_V_per_m2": -18.3, "asymmetry": 0.18, "Vzz_axis": "at 82° to its shortest bond (to O)", "isotope": "63Cu", "quadrupole_coupling_size_MHz": 97.3, "highest_NQR_line_MHz": 48.9}, "Mn": {"Vzz_1e21_V_per_m2": 1.29, "asymmetry": 0.33, "isotope": "55Mn", "quadrupole_coupling_size_MHz": 10.3, "highest_NQR_line_MHz": 3.02}, "P1": {"Vzz_1e21_V_per_m2": 0.132, "asymmetry": 0.92}, "P2": {"Vzz_1e21_V_per_m2": -0.29, "asymmetry": 0.46}, "P3": {"Vzz_1e21_V_per_m2": 1.76, "asymmetry": 0.18}, "P4": {"Vzz_1e21_V_per_m2": 0.44, "asymmetry": 0.57}, "O1": {"Vzz_1e21_V_per_m2": -11.0, "asymmetry": 0.75, "isotope": "17O", "quadrupole_coupling_size_MHz": 6.79, "highest_NQR_line_MHz": 1.87}, "O2": {"Vzz_1e21_V_per_m2": -11.6, "asymmetry": 0.85, "isotope": "17O", "quadrupole_coupling_size_MHz": 7.16, "highest_NQR_line_MHz": 1.94}, "O3": {"Vzz_1e21_V_per_m2": 10.7, "asymmetry": 0.87, "isotope": "17O", "quadrupole_coupling_size_MHz": 6.6, "highest_NQR_line_MHz": 1.78}, "O4": {"Vzz_1e21_V_per_m2": 11.5, "asymmetry": 0.92, "isotope": "17O", "quadrupole_coupling_size_MHz": 7.11, "highest_NQR_line_MHz": 1.91}, "O5": {"Vzz_1e21_V_per_m2": 11.5, "asymmetry": 0.75, "isotope": "17O", "quadrupole_coupling_size_MHz": 7.09, "highest_NQR_line_MHz": 1.96}, "O6": {"Vzz_1e21_V_per_m2": 10.1, "asymmetry": 0.43, "isotope": "17O", "quadrupole_coupling_size_MHz": 6.24, "highest_NQR_line_MHz": 1.81}, "O7": {"Vzz_1e21_V_per_m2": -11.8, "asymmetry": 0.85, "isotope": "17O", "quadrupole_coupling_size_MHz": 7.31, "highest_NQR_line_MHz": 1.98}, "O8": {"Vzz_1e21_V_per_m2": 10.5, "asymmetry": 0.57, "isotope": "17O", "quadrupole_coupling_size_MHz": 6.48, "highest_NQR_line_MHz": 1.84}, "O9": {"Vzz_1e21_V_per_m2": 11.4, "asymmetry": 0.81, "isotope": "17O", "quadrupole_coupling_size_MHz": 7.08, "highest_NQR_line_MHz": 1.93}, "O10": {"Vzz_1e21_V_per_m2": -11.2, "asymmetry": 0.57, "isotope": "17O", "quadrupole_coupling_size_MHz": 6.93, "highest_NQR_line_MHz": 1.97}, "O11": {"Vzz_1e21_V_per_m2": 11.7, "asymmetry": 0.78, "isotope": "17O", "quadrupole_coupling_size_MHz": 7.23, "highest_NQR_line_MHz": 1.98}, "O12": {"Vzz_1e21_V_per_m2": 9.66, "asymmetry": 0.51, "isotope": "17O", "quadrupole_coupling_size_MHz": 5.98, "highest_NQR_line_MHz": 1.71}}}, "structure": {"cell": {"a": 5.023, "b": 5.945, "c": 9.865, "beta": 91.92}, "sites": [["Cu", "1a", 0, 0, 0], ["Cu", "1a", 0.2429, 0, 0.4948], ["Cu", "1b", 0.5039, 0.5, 0.8784], ["Mn", "1b", 0.8186, 0.5, 0.3945], ["P", "1a", 0.4291, 0, 0.8014], ["P", "1a", 0.8093, 0, 0.2914], ["P", "1b", 0.3192, 0.5, 0.5781], ["P", "1b", 0.9481, 0.5, 0.0798], ["O", "1a", 0.111, 0, 0.319], ["O", "1a", 0.1305, 0, 0.8279], ["O", "1a", 0.4608, 0, 0.6474], ["O", "1a", 0.7647, 0, 0.1367], ["O", "1b", 0.2749, 0.5, 0.7306], ["O", "1b", 0.6159, 0.5, 0.5535], ["O", "1b", 0.6453, 0.5, 0.0532], ["O", "1b", 1.0023, 0.5, 0.2341], ["O", "2c", 0.0893, 0.3004, 0.0137], ["O", "2c", 0.157, 0.3075, 0.507], ["O", "2c", 0.5822, 0.1988, 0.8672], ["O", "2c", 0.6717, 0.2047, 0.3557]], "relaxed_in": "r²SCAN+U (U = 3 eV on Cu and 1.7 eV on Mn)", "starting_structure": "a calculated one from the Alexandria database"}, "ground_state": {"method": "r²SCAN+U", "program": "dft", "energy_above_hull_meV_per_atom": 123, "magnetic_order": "ferromagnetic", "kind_of_order_is_decided_in_this_method": false}, "notes_on_the_results": {"notes": ["By Löwdin's projections, Cu1's d orbitals hold 9.14 electrons, and dxy + dx²−y² − (dxz + dyz)/2 − dz² is −0.75, with z along the axis of Vzz; Cu2's d orbitals hold 9.18 electrons, and dxy + dx²−y² − (dxz + dyz)/2 − dz² is −0.71, with z along the axis of Vzz; Cu3's d orbitals hold 9.15 electrons, and dxy + dx²−y² − (dxz + dyz)/2 − dz² is −0.75, with z along the axis of Vzz. These counts move charge from anions to cations, so they compare only between sites with like neighbours, and to about 0.03 electron. A positive imbalance makes Vzz more positive, but uneven p orbitals, which aren't counted, often outweigh it.", "Where the asymmetry is near 1, Vzz's sign and axis say little.", "The remaining notes are on the crystal's structure and ground state.", "The magnetic order is undecided, since the lowest states are too close to rank with confidence.", "The electrons with a U may settle in several states, and this is the lowest that a search found in this cell."]}, "run_times": {"this_property": ["r²SCAN+U single point with electric field gradients (24 atoms, 140 k-points, spin-polarised): 97 s on 16 vCPUs (AMD EPYC).", "r²SCAN+U single point (24 atoms, 140 k-points, spin-polarised): 99 s on 16 vCPUs (AMD EPYC).", "Together these used 52 vCPU-minutes."]}}